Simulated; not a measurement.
{"material": "amorphous Tb₀.₆P₀.₄O₁.₉ on Ge₇Sn", "family": "amorphous insulators on silicon, germanium and other cubic channels", "design": {"channel": "Ge7Sn", "host": "Tb", "guest": "P", "share": 0.4, "nitrogen": 0}, "what": "one periodic stack of amorphous Tb₀.₆P₀.₄O₁.₉ and Ge₇Sn(001), with two interfaces", "formula": "Sn12Tb28Ge76O103P18", "method": "A stack is periodic, with two abrupt interfaces on Ge₇Sn(001), and has no native oxide, interlayer, hydrogen or fixed charge. The insulator has just enough extra anions to take the electrons of the faces' cut bonds. The channel is an unstrained, ordered cell of eight atoms, and not a random alloy. The insulator was melted and quenched between the faces by the learned potential PET-MAD, with every mass set to 25 u, under restraints that keep the channel whole, its back bonds free of anions, the anions apart and the film unpolarised. Then r²SCAN relaxed it for up to about eight steps at one k-point, with the channel's inner planes held, and lined up the two sides by the potentials at their atoms. The insulator's edges are medians over 6 cells of the glass alone, which PET-MAD quenched and r²SCAN relaxed. They are from PBE0 with 1/ε∞ of exact exchange, in one snapshot of PET-MAD's zero-point and 300 K vibrations. The channel's edges are HSE06's at r²SCAN's lattice, with the valence edge raised as spin–orbit coupling raises r²SCAN's. The code is our DFT code, but for the channel's lattice and spin–orbit shift and the glass's ε∞, which are VASP's.", "check_against_measurements": {"summary": "This method failed its check, against internal photoemission from one group on 12 channels and photoemission from seven groups on silicon. Between channels, a change in the insulator's conduction edge over the channel's valence edge was 0.68 eV off (root mean square), where 0.5 was allowed and predicting no change gives 0.70. A change of insulator was 0.69 eV off for electrons, against 0.64, and 0.87 for holes, against 0.92. Without silica, both were about twice as far off as predicting no change. Against internal photoemission, the conduction edges of insulators other than silica lay 0.5 eV too low on silicon, on average, and 0.5 eV too high on germanium. Barriers for holes were 0.7 eV too high on average, and Al₂O₃'s and HfO₂'s on silicon 0.9 to 2.3 eV too high. Nine of the alloy channels weren't compared, SiGe among them. The channel's gap, which the barrier for electrons subtracts, is unchecked, as are the density, the permittivity and the bonds.", "properties": {}}, "known_limit": "Where our DFT code holds a lanthanide's 4f shell in the core, it uses pslibrary's PAW files with an added f projector. That projector was set by agreement with VASP, so a repeat in VASP isn't wholly independent.", "caveats": ["The potential feels no long-range field, and it sets where the ions near the interface end up, and so the interface's dipole. Melting eight pairs again in r²SCAN moved their mean barriers by up to 0.7 eV, and the standard errors leave that out.", "A stack has a gap if r²SCAN gives it over 0.3 eV at its one k-point. The others are averaged in, and the mean is unsound if they are the majority.", "The learned potential treated Tb as Y. DFT has Tb with its 4f shell in the core, so the edges leave out any 4f levels.", "By our own rule, a cell is partly crystallised if its cations' strongest Bragg peak is over half a perfect crystal's. Glassy ones have 0.15 to 0.4 of it, and some lie between.", "The hybrid's gaps of these glasses can miss those of real films by about 2 eV either way. Silica's is 9.9 eV against a measured 8.9 (Afanas'ev and Stesmans, 2000)."], "caution": "Some of these results are doubtful; see the notes after them.", "this_stack": {"electron_barrier_ev": 5.217, "hole_barrier_ev": 2.042, "r2scan_gap_at_one_k_point_ev": 0.097}, "mean_of_all_stacks": {"electron_barrier_ev": 3.927, "hole_barrier_ev": 3.334, "percent_with_a_gap": 70.0}, "partly_crystallised": false, "strongest_bragg_peak_of_the_cations": 0.289, "mean_atom_of_the_channel_faces": {"bonds_to_insulator_anions": 1.812, "bonds_to_insulator_cations": 0.0, "bonds_along_the_face": 0.25, "share_with_under_four_bonds": 0.0}, "largest_force_left_ev_angstrom": 0.141, "quench_ps": 13.8, "structure_from_learned_potential": {"lattice_angstrom": [[11.592, 0.0, 0.0], [0.0, 11.592, 0.0], [0.0, 0.0, 32.346]], "sites_fractional": [["Ge", 0.0475, 0.0265, 0.4586], ["Ge", 0.2334, 0.2535, 0.4483], ["Ge", 0.9725, 0.44, 0.4458], ["Ge", 0.2882, 0.7821, 0.4498], ["Ge", 0.4924, 0.9773, 0.4436], ["Ge", 0.7923, 0.3191, 0.4559], ["Ge", 0.5287, 0.5073, 0.455], ["Ge", 0.7255, 0.7252, 0.447], ["Ge", 0.1178, 0.3644, 0.3985], ["Sn", 0.3796, 0.135, 0.4039], ["Ge", 0.1383, 0.8845, 0.4074], ["Sn", 0.3787, 0.6157, 0.4063], ["Ge", 0.6405, 0.3826, 0.4047], ["Sn", 0.8664, 0.1236, 0.4175], ["Ge", 0.6231, 0.8636, 0.401], ["Sn", 0.8911, 0.6215, 0.4069], ["Ge", 0.9919, 0.2381, 0.3591], ["Ge", 0.2515, 0.002, 0.3582], ["Ge", 0.0116, 0.7614, 0.3613], ["Ge", 0.2434, 0.4938, 0.3588], ["Ge", 0.5132, 0.2616, 0.3595], ["Ge", 0.7491, 0.9967, 0.3619], ["Ge", 0.5001, 0.7457, 0.3569], ["Ge", 0.7538, 0.5051, 0.3576], ["Ge", 0.125, 0.125, 0.3151], ["Ge", 0.375, 0.375, 0.3151], ["Ge", 0.125, 0.625, 0.3151], ["Ge", 0.375, 0.875, 0.3151], ["Ge", 0.625, 0.125, 0.3151], ["Ge", 0.875, 0.375, 0.3151], ["Ge", 0.625, 0.625, 0.3151], ["Ge", 0.875, 0.875, 0.3151], ["Ge", 0.0041, 0.9959, 0.2717], ["Ge", 0.2459, 0.2541, 0.2717], ["Ge", 0.0041, 0.4959, 0.2717], ["Ge", 0.2459, 0.7541, 0.2717], ["Ge", 0.5041, 0.9959, 0.2717], ["Ge", 0.7459, 0.2541, 0.2717], ["Ge", 0.5041, 0.4959, 0.2717], ["Ge", 0.7459, 0.7541, 0.2717], ["Ge", 0.125, 0.375, 0.2255], ["Sn", 0.375, 0.125, 0.2255], ["Ge", 0.125, 0.875, 0.2255], ["Sn", 0.375, 0.625, 0.2255], ["Ge", 0.625, 0.375, 0.2255], ["Sn", 0.875, 0.125, 0.2255], ["Ge", 0.625, 0.875, 0.2255], ["Sn", 0.875, 0.625, 0.2255], ["Ge", 0.0041, 0.2541, 0.1792], ["Ge", 0.2459, 0.9959, 0.1792], ["Ge", 0.0041, 0.7541, 0.1792], ["Ge", 0.2459, 0.4959, 0.1792], ["Ge", 0.5041, 0.2541, 0.1792], ["Ge", 0.7459, 0.9959, 0.1792], ["Ge", 0.5041, 0.7541, 0.1792], ["Ge", 0.7459, 0.4959, 0.1792], ["Ge", 0.125, 0.125, 0.1359], ["Ge", 0.375, 0.375, 0.1359], ["Ge", 0.125, 0.625, 0.1359], ["Ge", 0.375, 0.875, 0.1359], ["Ge", 0.625, 0.125, 0.1359], ["Ge", 0.875, 0.375, 0.1359], ["Ge", 0.625, 0.625, 0.1359], ["Ge", 0.875, 0.875, 0.1359], ["Ge", 0.0042, 0.0006, 0.0914], ["Ge", 0.2415, 0.2614, 0.0888], ["Ge", 0.0005, 0.5048, 0.0928], ["Ge", 0.2487, 0.752, 0.0941], ["Ge", 0.4944, 0.0091, 0.0916], ["Ge", 0.7521, 0.2484, 0.0917], ["Ge", 0.5062, 0.4972, 0.0914], ["Ge", 0.7417, 0.7568, 0.0895], ["Ge", 0.1241, 0.398, 0.0439], ["Sn", 0.3776, 0.1435, 0.0386], ["Ge", 0.1401, 0.8836, 0.0504], ["Sn", 0.3902, 0.6452, 0.0453], ["Ge", 0.6278, 0.3698, 0.0485], ["Sn", 0.8833, 0.129, 0.0401], ["Ge", 0.6101, 0.8846, 0.0464], ["Sn", 0.8773, 0.6295, 0.0428], ["Ge", 0.9867, 0.2969, 0.997], ["Ge", 0.2858, 0.965, 0.0001], ["Ge", 0.0158, 0.7731, 0.0037], ["Ge", 0.282, 0.5014, 0.9958], ["Ge", 0.5263, 0.2626, 0.9904], ["Ge", 0.7091, 0.0266, 0.0012], ["Ge", 0.4578, 0.8163, 0.9945], ["Ge", 0.7588, 0.4759, 0.0014], ["O", 0.0653, 0.9179, 0.5837], ["Tb", 0.701, 0.8226, 0.5828], ["P", 0.3374, 0.8178, 0.7852], ["O", 0.618, 0.6633, 0.5761], ["P", 0.8341, 0.6872, 0.6778], ["O", 0.9619, 0.6364, 0.6759], ["O", 0.6151, 0.727, 0.8441], ["O", 0.65, 0.32, 0.7628], ["Tb", 0.4995, 0.5063, 0.9302], ["O", 0.5695, 0.3209, 0.9434], ["O", 0.1863, 0.5948, 0.8797], ["O", 0.4878, 0.125, 0.7732], ["O", 0.169, 0.048, 0.6956], ["O", 0.8658, 0.2503, 0.6462], ["Tb", 0.5176, 0.5593, 0.8218], ["O", 0.834, 0.7556, 0.7186], ["O", 0.1578, 0.6054, 0.7281], ["O", 0.8849, 0.773, 0.5607], ["Tb", 0.1399, 0.589, 0.5206], ["O", 0.0544, 0.4557, 0.4895], ["O", 0.7058, 0.0714, 0.542], ["O", 0.4056, 0.2064, 0.6979], ["Tb", 0.3997, 0.3521, 0.657], ["O", 0.3304, 0.2771, 0.8243], ["O", 0.2647, 0.0931, 0.7764], ["O", 0.4873, 0.5223, 0.6832], ["O", 0.557, 0.9925, 0.8628], ["O", 0.2074, 0.0418, 0.8651], ["P", 0.9591, 0.7651, 0.8359], ["O", 0.3524, 0.2431, 0.6022], ["P", 0.6039, 0.9671, 0.648], ["O", 0.1329, 0.6201, 0.5895], ["O", 0.0126, 0.0875, 0.9128], ["O", 0.2199, 0.3574, 0.885], ["O", 0.998, 0.4762, 0.8034], ["O", 0.3913, 0.4062, 0.9815], ["O", 0.2736, 0.7829, 0.9065], ["Tb", 0.8085, 0.1396, 0.5951], ["Tb", 0.3991, 0.3292, 0.5456], ["Tb", 0.3506, 0.5799, 0.7277], ["O", 0.6407, 0.3255, 0.8418], ["O", 0.3056, 0.3181, 0.4877], ["Tb", 0.055, 0.7547, 0.7312], ["O", 0.003, 0.7155, 0.4982], ["Tb", 0.6454, 0.4809, 0.7195], ["Tb", 0.7729, 0.6333, 0.883], ["O", 0.5277, 0.421, 0.5937], ["Tb", 0.3569, 0.0336, 0.7182], ["O", 0.6275, 0.5159, 0.8821], ["O", 0.5914, 0.9863, 0.6943], ["O", 0.5551, 0.9209, 0.5479], ["O", 0.3665, 0.6882, 0.7889], ["O", 0.4259, 0.4187, 0.8724], ["P", 0.2088, 0.514, 0.6037], ["O", 0.0213, 0.2596, 0.8692], ["Tb", 0.3589, 0.0598, 0.5948], ["Tb", 0.0244, 0.7714, 0.6206], ["O", 0.4047, 0.6362, 0.8813], ["O", 0.7376, 0.4478, 0.6019], ["O", 0.016, 0.9809, 0.7457], ["O", 0.9769, 0.1075, 0.5636], ["O", 0.8379, 0.593, 0.5202], ["O", 0.9151, 0.8926, 0.914], ["Tb", 0.1128, 0.901, 0.9096], ["Tb", 0.4884, 0.8237, 0.8788], ["O", 0.8218, 0.1778, 0.8893], ["O", 0.241, 0.458, 0.5612], ["Tb", 0.7324, 0.7495, 0.7814], ["P", 0.3131, 0.8047, 0.6488], ["O", 0.8546, 0.3662, 0.979], ["O", 0.0909, 0.7629, 0.9587], ["O", 0.4122, 0.8764, 0.7529], ["O", 0.188, 0.7678, 0.6557], ["O", 0.0215, 0.888, 0.6785], ["Tb", 0.0874, 0.455, 0.6986], ["O", 0.4399, 0.4567, 0.7704], ["O", 0.793, 0.7907, 0.4923], ["O", 0.612, 0.6163, 0.7636], ["O", 0.6043, 0.1253, 0.9857], ["O", 0.9444, 0.0714, 0.839], ["O", 0.4836, 0.1259, 0.5402], ["O", 0.7339, 0.1615, 0.8053], ["O", 0.5222, 0.0473, 0.6255], ["Tb", 0.1821, 0.1791, 0.9144], ["Tb", 0.1201, 0.0084, 0.8052], ["O", 0.3603, 0.8769, 0.8277], ["Tb", 0.3695, 0.2871, 0.7578], ["O", 0.8338, 0.8126, 0.8429], ["O", 0.3906, 0.8858, 0.468], ["Tb", 0.7306, 0.3547, 0.9042], ["O", 0.632, 0.6202, 0.4704], ["O", 0.3859, 0.736, 0.6808], ["O", 0.0549, 0.8527, 0.8449], ["Tb", 0.6567, 0.0867, 0.7468], ["O", 0.2705, 0.4029, 0.7097], ["O", 0.2185, 0.0129, 0.9547], ["O", 0.6589, 0.2499, 0.5925], ["O", 0.8043, 0.1803, 0.7168], ["O", 0.735, 0.6019, 0.6758], ["P", 0.34, 0.3214, 0.8688], ["O", 0.5855, 0.8373, 0.6375], ["O", 0.5896, 0.0332, 0.481], ["O", 0.5091, 0.4559, 0.5051], ["O", 0.6161, 0.3499, 0.6603], ["O", 0.2548, 0.7026, 0.4924], ["Tb", 0.044, 0.4631, 0.8698], ["O", 0.8517, 0.4872, 0.7442], ["P", 0.8849, 0.7153, 0.5182], ["O", 0.304, 0.587, 0.9453], ["O", 0.9687, 0.6612, 0.8644], ["O", 0.8719, 0.469, 0.8946], ["P", 0.2835, 0.6521, 0.9019], ["O", 0.046, 0.9689, 0.5093], ["Tb", 0.4965, 0.6466, 0.6301], ["O", 0.7751, 0.7465, 0.9408], ["O", 0.1954, 0.0683, 0.5559], ["O", 0.8299, 0.3519, 0.8057], ["P", 0.707, 0.2903, 0.8039], ["O", 0.3234, 0.5386, 0.6253], ["O", 0.2072, 0.8369, 0.7736], ["P", 0.9485, 0.151, 0.8774], ["O", 0.7271, 0.9914, 0.6293], ["O", 0.8314, 0.7639, 0.6385], ["Tb", 0.7408, 0.001, 0.8446], ["O", 0.8911, 0.8694, 0.9918], ["O", 0.7376, 0.9598, 0.9514], ["P", 0.5825, 0.0397, 0.5304], ["P", 0.0486, 0.0029, 0.7003], ["O", 0.1355, 0.4403, 0.6323], ["O", 0.5067, 0.7758, 0.9464], ["O", 0.0858, 0.2888, 0.9581], ["P", 0.872, 0.4785, 0.7903], ["O", 0.3597, 0.7726, 0.6059], ["O", 0.742, 0.3524, 0.5039], ["O", 0.3291, 0.937, 0.6538], ["Tb", 0.6749, 0.5115, 0.5412], ["P", 0.6417, 0.365, 0.6143], ["O", 0.6813, 0.5195, 0.9588], ["O", 0.9637, 0.0884, 0.6776], ["P", 0.8318, 0.8619, 0.9476], ["O", 0.9953, 0.2884, 0.7078], ["O", 0.7981, 0.5671, 0.8137], ["O", 0.7073, 0.9382, 0.7838], ["O", 0.1333, 0.1497, 0.4671], ["Tb", 0.3966, 0.0797, 0.8317], ["P", 0.0732, 0.0212, 0.5546], ["O", 0.3721, 0.2109, 0.8935], ["O", 0.9593, 0.7372, 0.7896], ["P", 0.9037, 0.2113, 0.689]]}, "structure_after_r2scan": {"lattice_angstrom": [[11.592, 0.0, 0.0], [0.0, 11.592, 0.0], [0.0, 0.0, 32.346]], "sites_fractional": [["Ge", 0.0413, 0.0222, 0.4586], ["Ge", 0.2255, 0.2504, 0.4487], ["Ge", 0.9688, 0.4419, 0.4467], ["Ge", 0.2818, 0.7783, 0.4506], ["Ge", 0.4884, 0.9743, 0.4462], ["Ge", 0.7903, 0.3207, 0.4569], ["Ge", 0.5248, 0.5028, 0.4562], ["Ge", 0.7183, 0.7232, 0.4479], ["Ge", 0.1139, 0.3651, 0.3987], ["Sn", 0.3774, 0.1331, 0.4056], ["Ge", 0.134, 0.8817, 0.4061], ["Sn", 0.3767, 0.6131, 0.4058], ["Ge", 0.6359, 0.3792, 0.4037], ["Sn", 0.8626, 0.1241, 0.4158], ["Ge", 0.6192, 0.8642, 0.402], ["Sn", 0.8865, 0.6226, 0.4081], ["Ge", 0.9911, 0.2385, 0.3587], ["Ge", 0.2504, 0.0014, 0.3589], ["Ge", 0.0082, 0.7583, 0.3609], ["Ge", 0.241, 0.4918, 0.3586], ["Ge", 0.5097, 0.2584, 0.3594], ["Ge", 0.7468, 0.9948, 0.3614], ["Ge", 0.4987, 0.7454, 0.3574], ["Ge", 0.7514, 0.5034, 0.3583], ["Ge", 0.125, 0.125, 0.3151], ["Ge", 0.375, 0.375, 0.3151], ["Ge", 0.125, 0.625, 0.3151], ["Ge", 0.375, 0.875, 0.3151], ["Ge", 0.625, 0.125, 0.3151], ["Ge", 0.875, 0.375, 0.3151], ["Ge", 0.625, 0.625, 0.3151], ["Ge", 0.875, 0.875, 0.3151], ["Ge", 0.0041, 0.9959, 0.2717], ["Ge", 0.2459, 0.2541, 0.2717], ["Ge", 0.0041, 0.4959, 0.2717], ["Ge", 0.2459, 0.7541, 0.2717], ["Ge", 0.5041, 0.9959, 0.2717], ["Ge", 0.7459, 0.2541, 0.2717], ["Ge", 0.5041, 0.4959, 0.2717], ["Ge", 0.7459, 0.7541, 0.2717], ["Ge", 0.125, 0.375, 0.2255], ["Sn", 0.375, 0.125, 0.2255], ["Ge", 0.125, 0.875, 0.2255], ["Sn", 0.375, 0.625, 0.2255], ["Ge", 0.625, 0.375, 0.2255], ["Sn", 0.875, 0.125, 0.2255], ["Ge", 0.625, 0.875, 0.2255], ["Sn", 0.875, 0.625, 0.2255], ["Ge", 0.0041, 0.2541, 0.1792], ["Ge", 0.2459, 0.9959, 0.1792], ["Ge", 0.0041, 0.7541, 0.1792], ["Ge", 0.2459, 0.4959, 0.1792], ["Ge", 0.5041, 0.2541, 0.1792], ["Ge", 0.7459, 0.9959, 0.1792], ["Ge", 0.5041, 0.7541, 0.1792], ["Ge", 0.7459, 0.4959, 0.1792], ["Ge", 0.125, 0.125, 0.1359], ["Ge", 0.375, 0.375, 0.1359], ["Ge", 0.125, 0.625, 0.1359], ["Ge", 0.375, 0.875, 0.1359], ["Ge", 0.625, 0.125, 0.1359], ["Ge", 0.875, 0.375, 0.1359], ["Ge", 0.625, 0.625, 0.1359], ["Ge", 0.875, 0.875, 0.1359], ["Ge", 0.0032, 0.0013, 0.0913], ["Ge", 0.2423, 0.259, 0.0898], ["Ge", 0.001, 0.5032, 0.0935], ["Ge", 0.2468, 0.7514, 0.0943], ["Ge", 0.4961, 0.0057, 0.0919], ["Ge", 0.7533, 0.2445, 0.0927], ["Ge", 0.5017, 0.4993, 0.0931], ["Ge", 0.7397, 0.7575, 0.0905], ["Ge", 0.1192, 0.3882, 0.0456], ["Sn", 0.3761, 0.1362, 0.0397], ["Ge", 0.1371, 0.8823, 0.0507], ["Sn", 0.3839, 0.6395, 0.0453], ["Ge", 0.6239, 0.368, 0.0539], ["Sn", 0.881, 0.1271, 0.0384], ["Ge", 0.609, 0.8796, 0.046], ["Sn", 0.8757, 0.6295, 0.0451], ["Ge", 0.9774, 0.3014, 0.9969], ["Ge", 0.2826, 0.9596, 0.9992], ["Ge", 0.0096, 0.7737, 0.005], ["Ge", 0.2761, 0.4901, 0.999], ["Ge", 0.5228, 0.2692, 0.9943], ["Ge", 0.7028, 0.0251, 0.0023], ["Ge", 0.4571, 0.8048, 0.9953], ["Ge", 0.7485, 0.4765, 0.0069], ["O", 0.08, 0.8874, 0.5784], ["Tb", 0.6835, 0.8206, 0.5847], ["P", 0.3223, 0.8105, 0.7872], ["O", 0.6039, 0.6573, 0.5785], ["P", 0.8184, 0.6793, 0.678], ["O", 0.9459, 0.6285, 0.6764], ["O", 0.6056, 0.714, 0.8458], ["O", 0.6345, 0.3053, 0.7604], ["Tb", 0.4962, 0.5142, 0.9369], ["O", 0.5804, 0.3281, 0.9496], ["O", 0.1718, 0.5838, 0.8863], ["O", 0.4693, 0.1129, 0.7758], ["O", 0.1512, 0.0454, 0.6956], ["O", 0.8377, 0.2479, 0.6529], ["Tb", 0.5155, 0.5355, 0.8251], ["O", 0.8167, 0.7481, 0.7186], ["O", 0.1405, 0.5932, 0.731], ["O", 0.8708, 0.7755, 0.5619], ["Tb", 0.1299, 0.5877, 0.5234], ["O", 0.048, 0.4516, 0.4912], ["O", 0.6853, 0.036, 0.5522], ["O", 0.3901, 0.1948, 0.7013], ["Tb", 0.3822, 0.3392, 0.6601], ["O", 0.3489, 0.263, 0.831], ["O", 0.2462, 0.094, 0.7784], ["O", 0.4715, 0.51, 0.6859], ["O", 0.5429, 0.9793, 0.8654], ["O", 0.1894, 0.0353, 0.8662], ["P", 0.9496, 0.7538, 0.8349], ["O", 0.3359, 0.2287, 0.6044], ["P", 0.5814, 0.9545, 0.6525], ["O", 0.1181, 0.607, 0.5927], ["O", 0.9957, 0.0798, 0.9159], ["O", 0.2146, 0.3447, 0.8841], ["O", 0.9839, 0.4604, 0.8061], ["O", 0.3899, 0.396, 0.9861], ["O", 0.2658, 0.772, 0.9099], ["Tb", 0.7951, 0.1213, 0.6033], ["Tb", 0.3867, 0.316, 0.5483], ["Tb", 0.3336, 0.5671, 0.7319], ["O", 0.6211, 0.3443, 0.8371], ["O", 0.2984, 0.3125, 0.4883], ["Tb", 0.0441, 0.7478, 0.7297], ["O", 0.9907, 0.7113, 0.5004], ["Tb", 0.634, 0.469, 0.7186], ["Tb", 0.7678, 0.6319, 0.8852], ["O", 0.515, 0.4078, 0.5935], ["Tb", 0.3396, 0.0215, 0.7203], ["O", 0.624, 0.5124, 0.8891], ["O", 0.557, 0.974, 0.6982], ["O", 0.5205, 0.9045, 0.5501], ["O", 0.3478, 0.6814, 0.7909], ["O", 0.4256, 0.4029, 0.8833], ["P", 0.1936, 0.4995, 0.606], ["O", 0.006, 0.2491, 0.871], ["Tb", 0.3379, 0.0446, 0.5971], ["Tb", 0.0093, 0.7605, 0.6208], ["O", 0.3908, 0.6202, 0.8837], ["O", 0.7227, 0.4356, 0.6046], ["O", 0.9995, 0.9714, 0.7442], ["O", 0.9591, 0.0681, 0.5709], ["O", 0.8242, 0.5924, 0.523], ["O", 0.9031, 0.8832, 0.9138], ["Tb", 0.1026, 0.8922, 0.9087], ["Tb", 0.4743, 0.8085, 0.8789], ["O", 0.8064, 0.1678, 0.8911], ["O", 0.2286, 0.4477, 0.5631], ["Tb", 0.7196, 0.7365, 0.782], ["P", 0.2933, 0.7904, 0.6525], ["O", 0.8438, 0.3726, 0.9824], ["O", 0.0798, 0.7558, 0.9595], ["O", 0.4043, 0.8712, 0.7578], ["O", 0.1685, 0.7527, 0.661], ["O", 0.0052, 0.8859, 0.6754], ["Tb", 0.071, 0.4437, 0.7002], ["O", 0.4163, 0.4457, 0.776], ["O", 0.7816, 0.7889, 0.4934], ["O", 0.5998, 0.5976, 0.7658], ["O", 0.5929, 0.1247, 0.9918], ["O", 0.9289, 0.061, 0.8414], ["O", 0.4693, 0.115, 0.5433], ["O", 0.7024, 0.1572, 0.8111], ["O", 0.5042, 0.0325, 0.6272], ["Tb", 0.1659, 0.1732, 0.9152], ["Tb", 0.1018, 0.0038, 0.8047], ["O", 0.3384, 0.8668, 0.8307], ["Tb", 0.3474, 0.2739, 0.7617], ["O", 0.8244, 0.8007, 0.8431], ["O", 0.3812, 0.8839, 0.4679], ["Tb", 0.7182, 0.3467, 0.9008], ["O", 0.6231, 0.6188, 0.4702], ["O", 0.3688, 0.726, 0.6847], ["O", 0.0443, 0.8423, 0.8438], ["Tb", 0.6364, 0.0736, 0.7495], ["O", 0.2529, 0.3906, 0.712], ["O", 0.2057, 0.0065, 0.956], ["O", 0.6488, 0.2367, 0.5931], ["O", 0.793, 0.1624, 0.7232], ["O", 0.7202, 0.5929, 0.6761], ["P", 0.3406, 0.3072, 0.8755], ["O", 0.5677, 0.8251, 0.6409], ["O", 0.5819, 0.0218, 0.4863], ["O", 0.5011, 0.4509, 0.5055], ["O", 0.5957, 0.3345, 0.6606], ["O", 0.2461, 0.6971, 0.4923], ["Tb", 0.0336, 0.4521, 0.8727], ["O", 0.8413, 0.4799, 0.7459], ["P", 0.8722, 0.7141, 0.5201], ["O", 0.2958, 0.5791, 0.9501], ["O", 0.9614, 0.6507, 0.8637], ["O", 0.8606, 0.4627, 0.8982], ["P", 0.2731, 0.6407, 0.9058], ["O", 0.0314, 0.962, 0.5083], ["Tb", 0.4806, 0.6369, 0.6332], ["O", 0.767, 0.7424, 0.9452], ["O", 0.1772, 0.0654, 0.5553], ["O", 0.8141, 0.3378, 0.8047], ["P", 0.6873, 0.2853, 0.8026], ["O", 0.3066, 0.5246, 0.6286], ["O", 0.1953, 0.8353, 0.7722], ["P", 0.933, 0.1407, 0.8796], ["O", 0.7082, 0.9814, 0.6386], ["O", 0.8151, 0.7552, 0.6387], ["Tb", 0.7274, 0.9883, 0.847], ["O", 0.8871, 0.8723, 0.9925], ["O", 0.7301, 0.9578, 0.9522], ["P", 0.5623, 0.0217, 0.5354], ["P", 0.0315, 0.9976, 0.699], ["O", 0.1189, 0.4235, 0.6333], ["O", 0.4986, 0.7522, 0.9475], ["O", 0.0707, 0.3007, 0.9561], ["P", 0.8593, 0.4665, 0.7919], ["O", 0.3379, 0.7564, 0.6097], ["O", 0.7327, 0.3479, 0.5038], ["O", 0.307, 0.9233, 0.6562], ["Tb", 0.663, 0.5062, 0.5447], ["P", 0.6269, 0.3506, 0.6151], ["O", 0.656, 0.5437, 0.9739], ["O", 0.9458, 0.085, 0.677], ["P", 0.8239, 0.8587, 0.9492], ["O", 0.9775, 0.2777, 0.7127], ["O", 0.7847, 0.5526, 0.8164], ["O", 0.6923, 0.9269, 0.7862], ["O", 0.1241, 0.1463, 0.4662], ["Tb", 0.3839, 0.0662, 0.8346], ["P", 0.0635, 0.0007, 0.5552], ["O", 0.3609, 0.1972, 0.9019], ["O", 0.9465, 0.7255, 0.7887], ["P", 0.8848, 0.2029, 0.6938]]}, "definitions": "The barrier for holes is the channel's valence edge less the insulator's, and that for electrons is the insulator's conduction edge less the channel's. By our own rule, the glass's valence edge passes over one filled level for every 20 anions, which in oxides usually puts it 0.2 to 0.7 eV under the highest, and with nitrogen can put it further. Its conduction edge passes over up to as many empty levels that are spread over fewer than ten atoms.", "notes_on_the_results": {"caveats": ["The channel has next to no gap in this calculation, and any that the real one has would lower the barrier for electrons."]}, "run_times": ["r²SCAN and HSE06 on the channel's crystal in our DFT code (8 atoms): 55 s on 16 vCPUs (Intel Xeon).", "melt, quench and vibrations of the glass with PET-MAD, 6 runs (104 atoms): 1,727 to 1,852 s each on 4 vCPUs (AMD EPYC).", "r²SCAN relaxation of the glass in our DFT code, 6 runs (104 atoms): 229 to 888 s each on 16 vCPUs (AMD EPYC, Intel Xeon).", "levels of the glass in our DFT code, once with HSE06 and twice with dielectric-dependent PBE0, 6 runs (104 atoms): 313 to 579 s each on 16 vCPUs (Intel Xeon).", "melt and quench of the insulator on the channel with PET-MAD, 10 runs (237 atoms): 518 to 1,222 s each on 16 vCPUs (AMD EPYC, Intel Xeon).", "r²SCAN relaxation of the stack in our DFT code, 10 runs (237 atoms): 330 to 985 s each on 16 vCPUs (AMD EPYC, Intel Xeon)."]}